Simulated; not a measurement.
{"formula": "HgCd4Te5", "space_group": "R3m", "property": "piezoelectric response", "method": {"name": "r²SCAN+rVV10, from the Berry phases and stresses of strained cells, the Born charges and the vibrations at Γ, at 0 K, with the response to a field in r²SCAN", "program": "dft", "known_error": "In our tests of r²SCAN on three crystals like wurtzite, d₃₃ was 2 to 20% from the measured one, and a soft crystal's coefficients, or those whose electrons' and atoms' parts largely cancel, can be much further off."}, "notes": ["The coefficients are the independent ones of one domain, in Voigt's notation, with x along a and y in the plane of a and b. e is for a held strain, and d for a free crystal.", "The remaining notes are on the crystal's structure and ground state.", "The ground state's two gaps alone don't show whether spin–orbit coupling has inverted the bands.", "Without spin–orbit coupling, a narrow gap in r²SCAN+rVV10 of a compound of Sb, Te, Hg or Tl can be too wide as well as too narrow.", "With spin–orbit coupling a gap in r²SCAN+rVV10 is usually too narrow, unless the bands are inverted, so it needn't be nearer the real one than the gap without."], "caution": "Some of these results are doubtful; see the notes after them.", "values": {"largest_longitudinal_e_C_per_m2": 0.11, "largest_longitudinal_d_pC_per_N": 2.8, "largest_shear_d_pC_per_N": 4.8, "size_of_hydrostatic_d_pC_per_N": 0.0, "largest_longitudinal_g_mV_m_per_N": 26.7, "largest_thickness_coupling_k2_percent": 0.2, "largest_shear_thickness_coupling_k2_percent": 0.4, "largest_clamped_film_e31f_C_per_m2": 0.1, "largest_harvesting_figure_GPa": 0.1, "e_C_per_m2": {"e15": -0.05, "e22": -0.08, "e31": -0.05, "e33": 0.11}, "d_pC_per_N": {"d15": -2.2, "d22": -2.1, "d31": -1.4, "d33": 2.8}, "elastic_constants_GPa": {"C11": 65.1, "C12": 33.9, "C13": 29.9, "C33": 68.6, "C44": 11.6, "C14": -5.5}}, "structure": {"cell": {"a": 4.61, "c": 56.435}, "sites": [["Hg", "3a", 0, 0, 0], ["Cd", "3a", 0, 0, 0.2], ["Cd", "3a", 0, 0, 0.3999], ["Cd", "3a", 0, 0, 0.5999], ["Cd", "3a", 0, 0, 0.8], ["Te", "3a", 0, 0, 0.0501], ["Te", "3a", 0, 0, 0.25], ["Te", "3a", 0, 0, 0.45], ["Te", "3a", 0, 0, 0.6499], ["Te", "3a", 0, 0, 0.85]], "relaxed_in": "r²SCAN+rVV10", "starting_structure": "a calculated one from the Alexandria database"}, "ground_state": {"method": "r²SCAN+rVV10", "program": "dft", "energy_above_hull_meV_per_atom": 2, "magnetic_order": "none"}, "notes_on_the_results": {"notes": ["The longitudinal e is largest in size along c, at +0.11 C/m². Of that, −0.76 comes from the electrons with the atoms held, and +0.87 from the atoms' shifts, to which the vibration at 130 cm⁻¹ (67% Te, 18% Cd and 15% Hg, by kinetic energy) gives +0.55.", "A plate's most nearly longitudinal thickness vibration has a coupling k² of up to 0.2%, with the plate's normal along c. Along it, the static permittivity with the cell held is 11.9, and the stiffness against stretching is 69 GPa. A shear thickness vibration's k² is up to 0.4%, with the normal along (x, y, z) = (0.00, 0.58, 0.81). Its motion is along (x, y, z) = (0.00, 0.81, −0.58), with an e of 0.09 C/m² in size and a stiffness at zero field of 19.4 GPa. The static permittivity along that normal is 12.2.", "In a film that its substrate holds in the plane, the transverse coefficient e₃₁,f, which is the charge on its faces for a stretch in the plane, is up to 0.10 C/m² in size, with the film's normal along (x, y, z) = (0.00, 0.95, 0.31). With that normal, e₃₁,f is +0.10 C/m² for any stretch in the plane. Of the +0.10, −0.73 comes from the electrons with the atoms held, and +0.83 from the atoms' shifts, to which the vibration at 141 cm⁻¹ (52% Cd and 48% Te, by kinetic energy) gives +0.49. The harvesting figure e₃₁,f²/ε is up to 0.1 GPa, with the normal along c, where the film's relative permittivity is 11.9.", "In size, the largest longitudinal d is 2.8 pC/N, along c. The largest voltage coefficient g of a plate with electrodes on its faces, which is d over the free crystal's permittivity, both along its normal, is 26.7 mV m/N, along c. The largest shear coefficient of any cut is 4.8 pC/N in size, with the field along (x, y, z) = (0.00, 0.59, 0.81), and the shear in a plane that contains the field. The hydrostatic coefficient, which is the polarisation that an equal pressure on all sides gives, is 0.0 pC/N in size. For a field along the polar axis, in whichever sense gives the larger result, the least of the three principal strain coefficients is −1.4 pC/N.", "The electrons' and the atoms' parts largely cancel, so e and the figures that follow from it are rough.", "The lowest vibration at Γ, at 17 cm⁻¹, is too near zero to tell whether the crystal would distort.", "Spin–orbit coupling may invert the bands, and these values, which leave it out, could then be far off."]}, "run_times": {"this_property": ["r²SCAN+rVV10 finite-difference Γ-point phonons with their ground state (10 atoms, 128 k-points): 2.5 min on 16 vCPUs (AMD EPYC).", "r²SCAN DFPT permittivity and Born charges with their ground state (10 atoms, 128 k-points, 128-point k-mesh for the density and further k-points of its own for the field's response): 1.7 min on 16 vCPUs (AMD EPYC).", "r²SCAN+rVV10 single point with Berry-phase polarisation, 5 runs (10 atoms, 10×10×10 k-mesh): 2.9 to 6.5 min each on 16 vCPUs (AMD EPYC), summing to 23 min.", "Together these used 7.3 vCPU-hours."]}}